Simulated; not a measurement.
{"formula": "ZrAu2Zn6", "space_group": "C2/m", "property": "electric field gradients and quadrupole couplings", "method": {"name": "r²SCAN", "program": "dft", "known_error": "These runs use's own PAW data, which differ from the ground state's."}, "notes": ["The gradients are for atoms at rest. Vzz is the tensor's principal value of largest size. A coupling is the size of eQVzz/h, for the isotope's tabulated quadrupole moment Q (Stone, IAEA, INDC(NDS)-0833, 2021). A site's number counts its element's sites in the structure's order.", "Spin–orbit coupling is left out, which can move the gradients at and beside Au. In our tests it moved some heavy elements' by next to nothing, and Bi's in Bi₂Se₃ by over half."], "caution": "Some of these results are doubtful; see the notes after them.", "values": {"sites": {"Zr": {"Vzz_1e21_V_per_m2": 7.82, "asymmetry": 0.26, "isotope": "91Zr", "quadrupole_coupling_size_MHz": 33.3, "highest_NQR_line_MHz": 9.85}, "Au": {"Vzz_1e21_V_per_m2": 13.2, "asymmetry": 0.79, "Vzz_axis": "towards a neighbouring Zn", "isotope": "197Au", "quadrupole_coupling_size_MHz": 175, "highest_NQR_line_MHz": 95.9}, "Zn1": {"Vzz_1e21_V_per_m2": -3.04, "asymmetry": 0.4, "isotope": "67Zn", "quadrupole_coupling_size_MHz": 8.98, "highest_NQR_line_MHz": 2.61}, "Zn2": {"Vzz_1e21_V_per_m2": -2.98, "asymmetry": 0.93, "isotope": "67Zn", "quadrupole_coupling_size_MHz": 8.78, "highest_NQR_line_MHz": 2.35}, "Zn3": {"Vzz_1e21_V_per_m2": 5.22, "asymmetry": 0.06, "isotope": "67Zn", "quadrupole_coupling_size_MHz": 15.4, "highest_NQR_line_MHz": 4.62}}}, "structure": {"cell": {"a": 8.404, "b": 4.222, "c": 8.352, "beta": 106.65}, "sites": [["Zr", "2a", 0, 0, 0], ["Au", "4i", 0.2964, 0, 0.7936], ["Zn", "4i", 0.0237, 0, 0.3521], ["Zn", "4i", 0.3387, 0, 0.4629], ["Zn", "4i", 0.3732, 0, 0.1535]], "relaxed_in": "r²SCAN", "starting_structure": "a calculated one from the Alexandria database"}, "ground_state": {"method": "r²SCAN", "program": "dft", "energy_above_hull_meV_per_atom": 65, "magnetic_order": "none"}, "notes_on_the_results": {"notes": ["By Löwdin's projections in the DFT code, Au's d orbitals hold 9.70 electrons, and dxy + dx²−y² − (dxz + dyz)/2 − dz² is −0.02, with z along the axis of Vzz. These counts move charge from anions to cations, so they compare only between sites with like neighbours, and to about 0.03 electron. A positive imbalance makes Vzz more positive, but uneven p orbitals, which aren't counted, often outweigh it.", "The gradient at Au is less sure than the known error says. Those of linear gold(I) were 11 to 38% too small, and those of square-planar gold(III) up to 1.9 mm/s off, most of all where the measured one is near zero.", "At Zr, Zn1, Zn2 and Zn3, a coarser mesh of k-points may change the gradient by up to a quarter, or by 0.04 × 10²¹ V/m² where it is small.", "Where the asymmetry is near 1, Vzz's sign and axis say little.", "The remaining notes are on the crystal's structure and ground state.", "Started from a learned potential's guess instead, DFT relaxes the crystal into another form, with space group C2/m and 16.18 Å³ per atom, which is 11 meV per atom lower, and which the energy above the hull doesn't count."]}, "run_times": {"this_property": ["r²SCAN single point with electric field gradients (9 atoms, 2,800 k-points): 35 s on 16 vCPUs (Intel Xeon).", "r²SCAN single point with electric field gradients on a coarser k-mesh as a check (9 atoms, 1,512 k-points): 2.3 min on 4 vCPUs (Intel Xeon).", "r²SCAN single point (9 atoms, 648 k-points): 20 s on 16 vCPUs (AMD EPYC).", "Together these used 24 vCPU-minutes."]}}